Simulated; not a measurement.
{"formula": "Li3TaO4", "space_group": "Pmn2_1", "property": "relaxed structure and formation energy", "method": {"name": "r²SCAN", "program": "dft", "known_error": "On oxides and halides in our tests, it missed measured formation enthalpies by 0.07 eV per atom and volumes by 1% on average. Its competing phases and elements may have used any of our builds. Put on one zero, their energies agreed within 0.13 meV per atom in nine of ten, but about one magnetic run in fifty ended in another state."}, "notes": ["A learned potential took the relaxation's first steps, and DFT finished it. No distortion of lower symmetry was looked for, except any that an order of spins or orbitals brings, so the crystal may be unstable against one.", "The values with spin–orbit coupling rest on a further run, with no atom moved. All the others leave it out.", "The hull is built from a list of measured and predicted phases of these elements, in the same method. Most of those were relaxed by a learned potential and then loosely by DFT, which in a few left the potential's cell as it was.", "In our tests the cohesive energies of 22 transition metals missed by 0.4 eV per atom on average, and a compound carries its elements' errors in proportion.", "A label such as Li1 counts that element's sites, in the structure's order.", "The formation energy is relative to bcc Li, bcc Ta and O₂ molecules.", "In a wide-gap oxide of Ti, V, Nb, Ta, Mo or W, the gap in r²SCAN is typically 0 to 15% below the measured edge of absorption, by our tests."], "structure": {"cell": {"a": 6.51, "b": 5.605, "c": 4.895}, "sites": [["Li", "2a", 0, 0.187, 0], ["Li", "4b", 0.2456, 0.3397, 0.4984], ["Ta", "2a", 0, 0.8366, 0.5053], ["O", "2a", 0, 0.1542, 0.3977], ["O", "2a", 0, 0.8344, 0.8848], ["O", "4b", 0.2355, 0.6758, 0.3968]], "relaxed_in": "r²SCAN", "before_relaxation": {"source": "a calculated one from the Alexandria database", "space_group": "Pmn2_1", "cell": {"a": 6.598, "b": 5.684, "c": 5.019}, "sites": [["Li", "2a", 0, 0.1828, 0], ["Li", "4b", 0.2459, 0.3385, 0.4984], ["Ta", "2a", 0, 0.8358, 0.5058], ["O", "2a", 0, 0.1511, 0.3967], ["O", "2a", 0, 0.8334, 0.8791], ["O", "4b", 0.2344, 0.6762, 0.396]]}}, "values": {"formation_energy_eV_per_atom": -2.668, "energy_above_hull_meV_per_atom": 42, "cohesive_energy_eV_per_atom": 5.67, "band_gap_eV": 6.04, "gap_is_direct": false, "least_direct_gap_eV": 6.25, "density_g_per_cm3": 4.94, "volume_Å3_per_atom": 11.17, "magnetic_order": "none", "formation_energy_with_spin_orbit_eV_per_atom": -2.667, "band_gap_with_spin_orbit_eV": 6.02, "least_direct_gap_with_spin_orbit_eV": 6.25, "dimensions_of_bonding": 3, "is_polar": true, "nearest_neighbours_Å": {"Ta–O": 1.86, "Li–O": 1.95}, "neighbours": {"Li1": "4 O (2 at 1.95, 1 at 1.96 and 1 at 2.06 Å) [LiO₄ tetrahedron, angles 101 to 124°]", "Li2": "4 O at 1.95 to 2.00 Å [LiO₄ tetrahedron, angles 102 to 115°]", "Ta": "4 O at 1.86 Å [TaO₄ tetrahedron, angles 106 to 113°]", "O1": "1 Ta at 1.86 Å and 3 Li (1 at 1.96 and 2 at 1.97 Å)", "O2": "1 Ta at 1.86 Å and 3 Li (2 at 2.00 and 1 at 2.06 Å)", "O3": "1 Ta at 1.86 Å and 3 Li (2 at 1.95 and 1 at 1.96 Å)"}, "shortest_distances_of_other_pairs_Å": {"Li–Li": 3.04, "Li–Ta": 3.09}, "lowest_mixture_of_other_formulas": [{"formula": "Li8Ta2O9", "space_group": "P-1", "share_of_atoms": 0.792, "formation_energy_eV_per_atom": -2.616, "structure_is_by_analogy": true}, {"formula": "LiTaO3", "space_group": "R3c", "share_of_atoms": 0.208, "formation_energy_eV_per_atom": -2.946, "structure_is_from": "the Materials Project"}], "energy_above_that_mixture_meV_per_atom": 16}, "measured": ["Measured on Li3TaO4 (alloy, Fm-3m): band gap 4.65 eV.", "Measured on Li3TaO4 (alloy, Fm-3m): smallest direct gap 4.95 eV (diffuse reflectance).", "Measured on Li3TaO4 (C2/c): volume 9.39 Å³/atom (diffraction).", "Measured on Li3TaO4 (C2/c): volume 9.43 Å³/atom (293 K, diffraction)."], "notes_on_the_results": {"notes": ["Through its 4 O, each Li shares corners with 8 Li (Li–O–Li 102 to 113°) and 4 Ta. Through its 4 O, Ta shares corners with 12 Li.", "The crystal lies 42 meV per atom above another structure of this formula, a measured one (COD 2202041) in space group C2/c. That structure has a formation energy of −2.710 eV per atom and 9.3 Å³ per atom, and is listed with 32 atoms in its primitive cell. On its own mesh of k-points, that structure's gap is 5.2 eV in r²SCAN.", "The relaxed crystal is itself among the listed phases, one built by analogy with a form of Li₃VO₄.", "No moments survive from a start with parallel spins.", "The band gap is indirect, from the zone-boundary point k = (0.5, 0, 0.5) to Γ. The least direct gap lies at Γ. Here k is in the reciprocal axes of the conventional cell."]}, "run_times": {"relaxation_and_ground_state": ["The learned potential PET-MAD, first guess at the structure, which DFT may not use (16 atoms): 12 s on 4 vCPUs (AMD EPYC).", "r²SCAN single point, 3 runs (16 atoms): from 6 s (36 k-points) to 20 s (240 k-points) on 4 vCPUs (AMD EPYC), summing to 42 s.", "r²SCAN relaxation (16 atoms, 48 k-points, 5 steps): 14 s on 4 vCPUs (AMD EPYC).", "r²SCAN single point with band energies (16 atoms, 48 k-points, bands at 93 k-points): 7 s on 16 vCPUs (AMD EPYC).", "r²SCAN single point with band energies, 2 runs (16 atoms, 48 k-points): 11 s (bands at 23 k-points) and 11 s (bands at 7 k-points) on 4 vCPUs (AMD EPYC).", "r²SCAN+SOC single point with band energies (16 atoms, 36 k-points, bands at 14 k-points): 14 s on 16 vCPUs (AMD EPYC).", "Together these used 12 vCPU-minutes."]}}